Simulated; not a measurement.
{"formula": "Pd7CuAu4", "space_group": "P-1", "property": "electric field gradients and quadrupole couplings", "method": {"name": "r²SCAN", "program": "our DFT code", "known_error": "These runs use our DFT code's usual PAW data, as the ground state did."}, "notes": ["The gradients are for atoms at rest. Vzz is the tensor's principal value of largest size. A coupling is the size of eQVzz/h, for the isotope's tabulated quadrupole moment Q (Stone, IAEA, INDC(NDS)-0833, 2021). A site's number counts its element's sites in the structure's order.", "Spin–orbit coupling is left out, which can move the gradients at and beside Au. In our tests it moved some heavy elements' by next to nothing, and Bi's in Bi₂Se₃ by over half.", "The gradients are those of the magnetic state, whose order, uneven filling of the orbitals or slight distortion can give a site a gradient or an asymmetry that the structure's symmetry forbids. Where it makes a site's atoms differ, the largest is given. An NQR line leaves out the hyperfine field of that order, which would split it."], "caution": "Some of these results are doubtful; see the notes after them.", "values": {"sites": {"Pd1": {"Vzz_1e21_V_per_m2": -1.96, "asymmetry": 0.33, "isotope": "105Pd", "quadrupole_coupling_size_MHz": 31.2, "highest_NQR_line_MHz": 9.18}, "Pd2": {"Vzz_1e21_V_per_m2": 0.86, "asymmetry": 0.74, "isotope": "105Pd", "quadrupole_coupling_size_MHz": 13.8, "highest_NQR_line_MHz": 3.8}, "Pd3": {"Vzz_1e21_V_per_m2": -1.11, "asymmetry": 0.56, "isotope": "105Pd", "quadrupole_coupling_size_MHz": 17.7, "highest_NQR_line_MHz": 5.03}, "Pd4": {"Vzz_1e21_V_per_m2": 1.76, "asymmetry": 0.62, "isotope": "105Pd", "quadrupole_coupling_size_MHz": 28.0, "highest_NQR_line_MHz": 7.91}, "Cu": {"Vzz_1e21_V_per_m2": -0.56, "asymmetry": 0.51, "isotope": "63Cu", "quadrupole_coupling_size_MHz": 2.96, "highest_NQR_line_MHz": 1.54}, "Au1": {"Vzz_1e21_V_per_m2": -1.28, "asymmetry": 0.9, "Vzz_axis": "at 12° to its shortest bond (to Pd)", "isotope": "197Au", "quadrupole_coupling_size_MHz": 16.9, "highest_NQR_line_MHz": 9.52}, "Au2": {"Vzz_1e21_V_per_m2": 2.2, "asymmetry": 0.82, "Vzz_axis": "at 19° to its shortest bond (to Cu)", "isotope": "197Au", "quadrupole_coupling_size_MHz": 29.0, "highest_NQR_line_MHz": 16.1}}}, "structure": {"cell": {"a": 4.862, "b": 5.598, "c": 7.387, "alpha": 100.45, "beta": 108.94, "gamma": 90.32}, "sites": [["Pd", "1a", 0, 0, 0], ["Pd", "2i", 0.1656, 0.4176, 0.6729], ["Pd", "2i", 0.3282, 0.829, 0.326], ["Pd", "2i", 0.499, 0.7445, 0.0013], ["Cu", "1c", 0, 0.5, 0], ["Au", "2i", 0.1719, 0.9186, 0.6685], ["Au", "2i", 0.3276, 0.3364, 0.3275]], "relaxed_in": "r²SCAN", "starting_structure": "a calculated one from the Alexandria database"}, "ground_state": {"method": "r²SCAN", "program": "our DFT code", "energy_above_hull_meV_per_atom": 18, "magnetic_order": "ferromagnetic", "kind_of_order_is_decided_in_this_method": false}, "notes_on_the_results": {"notes": ["At Au1, a coarser mesh of k-points changes the gradient by 8%.", "At Au2, a coarser mesh of k-points changes the gradient by 7%.", "By Löwdin's projections in our DFT code, Au1's d orbitals hold 9.72 electrons, and dxy + dx²−y² − (dxz + dyz)/2 − dz² is 0.00, with z along the axis of Vzz; Au2's d orbitals hold 9.73 electrons, and dxy + dx²−y² − (dxz + dyz)/2 − dz² is −0.01, with z along the axis of Vzz. These counts move charge from anions to cations, so they compare only between sites with like neighbours, and to about 0.03 electron. A positive imbalance makes Vzz more positive, but uneven p orbitals, which aren't counted, often outweigh it.", "The gradient at Pd1, Pd2, Pd3 and Pd4 is what is left of large parts that cancel. In our repeats of gradients over 0.3 × 10²¹ V/m² that passed our other checks, our DFT code's and VASP's sizes differed by over a quarter at 3 of 36 sites of Pd.", "The gradient at Au1 and Au2 is less sure than the known error says. Those of linear gold(I) were 11 to 38% too small, and those of square-planar gold(III) up to 1.9 mm/s off, most of all where the measured one is near zero.", "At Pd1, Pd2, Pd3, Pd4 and Cu, a coarser mesh of k-points may change the gradient by up to a quarter, or by 0.04 × 10²¹ V/m² where it is small.", "Where the asymmetry is near 1, Vzz's sign and axis say little.", "The remaining notes are on the crystal's structure and ground state.", "The magnetic order is undecided, since the lowest states are too close to rank with confidence. DFT often gives a metal weak moments that the real one lacks, so this one's may not be real.", "We don't give the band gap with spin–orbit coupling, which is in doubt."]}, "run_times": {"this_property": ["Our DFT code, r²SCAN single point with electric field gradients (12 atoms, 1,056 k-points, spin-polarised): 7.0 min on 16 vCPUs (Intel Xeon).", "Our DFT code, r²SCAN single point with electric field gradients on a coarser k-mesh as a check (12 atoms, 540 k-points, spin-polarised): 4.7 min on 16 vCPUs (Intel Xeon).", "Our DFT code, r²SCAN single point (12 atoms, 540 k-points, spin-polarised): 2.2 min on 16 vCPUs (AMD EPYC).", "Together these used 3.7 vCPU-hours."]}}